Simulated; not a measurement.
{"subject": "Diffusion of S along the coincidence interface of Al(111) with Ti-terminated TiN(111)", "series": ["Solutes and the host's own atoms diffusing along the coincidence interface of Al(111) with Ti-terminated TiN(111), in which the moving element changes", "Diffusion of S along interfaces of Al (fcc), in which the liner or cap changes"], "method": "Plane-wave PAW r²SCAN, at a cutoff of 510 eV, with no spin–orbit coupling, zero-point energy, tunnelling or entropy. The periodic cell has 161 sites and one defect, 10.2 Å from its images. Its size is fixed, as are the atoms at its second interface, 13.9 Å away through the Al and 9.6 Å on the other side. The perfect crystal's cell has 108 sites, and meshes that are about as dense. A learned potential proposed the defect's forms and the hops between them, some of several atoms at once, from 4.5 Å into the Al, where heights are negative, to 1.0 Å beyond the interface. The guest wasn't tried on the sites of the TiN or inside that, where it may lie lower. An optimiser of ours then relaxed on r²SCAN's forces the forms that might be lowest, and the forms and saddles of the lowest routes, aiming at 0.03 eV/Å, on 4 k-points and with a Gaussian smearing of 0.25 eV. Those runs had no spin. It passed by those of the host's hops that the potential, corrected by the case's DFT results, put about 0.3 eV or more under their route's top. Hops in which atoms pass from site to site in a ring round the cell were left out. Each relaxed hop was traced from end to end, in steps that move no atom by more than about 1 Å, so a short one may have no points but its ends and its top. No frequencies were calculated. Each energy is a single point on 28 k-points, with a search for lower electronic states, extrapolated from a smearing of 0.15 eV. There the program solves a few k-points and interpolates to the rest, and the search's trials take a coarser mesh. The other methods are such single points on r²SCAN's deciding structures, on 28 k-points, scaled to their own volume of Al: PBEsol (480 eV, lengths × 1.0048) and RPBE (480 eV, lengths × 1.0177). Lengths, charges and moments are r²SCAN's. A route is a chain of hops that carries S on without end, at least partly along the named direction, and its migration barrier is its highest point over that defect's lowest form. A guest and its vacancy or extra atom travel together, within about half the cell's width, so routes on which they part are left out. Each activation energy counts from the lowest state in its own cell, so where the interface binds the mover it can have a higher one than the crystal and still carry more. An activation energy adds the cost of forming that defect from the lowest state of S in the same cell, with the host's atoms taken from or given to the perfect crystal.", "known_errors": "In random cases without a gap, a second search, twice as hard and on another potential, changed the easiest direction's value by 0.03 eV on average (2% of the mean value), and by over 0.1 eV in 4 of 32, and the other direction's by 0.02 eV on average (1% of the mean value), and by over 0.1 eV in 3 of 32. In tests, mostly of metals' grain boundaries, a new search in a cell of about twice the area changed the easiest direction's value by 0.15 eV on average (8% of the mean value), and by over 0.1 eV in 7 of 12, and the other direction's by 0.13 eV on average (6% of the mean value), and by over 0.1 eV in 3 of 11. One ordered boundary or interface at 0 K isn't a real one, which is more disordered and has many routes.", "lab_check": "This sort missed its lab check, of activation energies along wires' interfaces. Differences between liners or caps were off by 0.39 eV, or 128% of their measured size. Real liners and caps are often amorphous, and ours are crystals.", "clean_interface": {"method": "r²SCAN", "surface_cells_of_wire_and_partner": [13, 12], "angle_between_their_shortest_lattice_vectors_deg": 16.1, "wire_strain_percent": 0, "partner_principal_strains_percent": [-1.7, -1.7], "wire_thickness_A": 13.9, "partner_thickness_A": 9.6, "wire_atoms_in_a_full_layer": 13, "wire_atoms_added_at_the_interface": -1, "wires_outer_layers": [{"atoms": 12, "spacing_from_the_partners_first_layer_A": 2.22}], "pairs_across_the_interface": {"Al-N": {"shortest_A": 3.73}, "Al-Ti": {"shortest_A": 2.75, "within_3.37_A": {"pairs_per_nm2": 40.1, "mean_A": 2.79}}}, "work_of_parting_one_layer_within_the_wire_J_m2": 1.79, "found_by": "learned potentials' searches over translations and the number of the wire's atoms, with the lowest forms relaxed in r²SCAN. The orientation and termination were chosen, and the interface was kept sharp."}, "doubts": ["Some of these results are doubtful; see the notes after them."], "in_the_perfect_crystal": [{"defect": "S on a site", "searched": {"PET-MAD": {"starts": 5, "forms": 1}, "r²SCAN": {"forms": 1}}, "forms": [{"form": "A", "S": {"neighbours_A": {"Al": [2.37, 2.38, 2.39]}, "next_atom_beyond_those_A": 2.93, "Voronoi_volume_A3": 16.3, "from_the_nearest_Al_site_A": 0.74}, "over_the_lowest_form_eV": {"r²SCAN": 0.0}}], "lowest_form_over_the_lowest_state_of_S_here_eV": {"r²SCAN": 0.0, "PBEsol": 0.0, "RPBE": 0.0}}, {"defect": "S in place of Al, with one Al vacancy", "searched": {"PET-MAD": {"starts": 20, "forms": 7, "paths": 142}, "r²SCAN": {"forms": 3, "paths": 7}}, "forms": [{"form": "A", "S": {"neighbours_A": {"Al": [2.46, 2.46, 2.46, 2.47]}, "next_atom_beyond_those_A": 3.09, "Voronoi_volume_A3": 19.3, "from_the_nearest_Al_site_A": 1.18}, "emptiest_Al_site_before_it_was_emptied": {"neighbours_A": {"Al": [2.82, 2.82, 2.82, 2.82, 2.82, 2.82, 2.82, 2.82, 2.82, 2.82, 2.82, 2.82]}, "next_atom_beyond_those_A": 3.99, "Voronoi_volume_A3": 15.9}, "nearest_atom_to_that_site_now_A": 1.64, "S_to_that_A": 1.64, "over_the_lowest_form_eV": {"r²SCAN": 0.0}}, {"form": "B", "S": {"neighbours_A": {"Al": [2.36, 2.37, 2.42]}, "next_atom_beyond_those_A": 2.95, "Voronoi_volume_A3": 16.4, "from_the_nearest_Al_site_A": 0.76}, "emptiest_Al_site_before_it_was_emptied": {"neighbours_A": {"Al": [2.82, 2.82, 2.82, 2.82, 2.82, 2.82, 2.82, 2.82, 2.82, 2.82, 2.82, 2.82]}, "next_atom_beyond_those_A": 3.99, "Voronoi_volume_A3": 15.9}, "nearest_atom_to_that_site_now_A": 2.62, "S_to_that_A": 4.6, "over_the_lowest_form_eV": {"r²SCAN": 0.52}}], "lowest_form_over_the_lowest_state_of_S_here_eV": {"r²SCAN": 0.16, "PBEsol": 0.33, "RPBE": 0.2}, "main_hops": [{"hop": 1, "between_forms": ["A", "B"], "atoms_that_move_A": [["Al", 2.59], ["S", 1.12]], "S_at_the_top": {"neighbours_A": {"Al": [2.41, 2.43, 2.47, 2.49, 2.65]}, "next_atom_beyond_those_A": 3.15, "Voronoi_volume_A3": 17.6}, "top_over_its_two_ends_eV": {"r²SCAN": [0.74, 0.22]}, "top_over_the_lowest_form_eV": {"r²SCAN": 0.74}}], "lowest_route_in_any_direction": {"hops_in_a_repeat": 10, "repeat_A": 2.83, "highest_hop": 1, "migration_barrier_eV": {"r²SCAN": 0.74, "PBEsol": 0.6, "RPBE": 0.56}}}, {"defect": "S as an interstitial, or on a site beside an interstitial Al atom", "searched": {"PET-MAD": {"starts": 63, "forms": 5, "paths": 233}, "r²SCAN": {"forms": 1, "paths": 5, "further_tops_looked_at": 6}}, "forms": [{"form": "A", "S": {"neighbours_A": {"Al": [2.2, 2.2, 2.2, 2.2]}, "next_atom_beyond_those_A": 3.33, "Voronoi_volume_A3": 14.2, "from_the_nearest_Al_site_A": 1.73}, "over_the_lowest_form_eV": {"r²SCAN": 0.0}}], "lowest_form_over_the_lowest_state_of_S_here_eV": {"r²SCAN": 1.22, "PBEsol": 1.06, "RPBE": 0.97}, "main_hops": [{"hop": 1, "between_forms": ["A", "A"], "atoms_that_move_A": [["S", 1.99]], "S_at_the_top": {"neighbours_A": {"Al": [2.19, 2.2, 2.36, 2.39]}, "next_atom_beyond_those_A": 2.73, "Voronoi_volume_A3": 13.4}, "top_over_its_two_ends_eV": {"r²SCAN": [0.37, 0.37]}, "top_over_the_lowest_form_eV": {"r²SCAN": 0.37}}], "lowest_route_in_any_direction": {"hops_in_a_repeat": 2, "repeat_A": 2.83, "highest_hop": 1, "migration_barrier_eV": {"r²SCAN": 0.37, "PBEsol": 0.28, "RPBE": 0.31}}}], "at_the_interface": [{"defect": "S on a site", "searched": {"PET-MAD": {"starts": 25, "forms": 9}, "r²SCAN": {"forms": 3}}, "forms": [{"form": "A", "S": {"height_A": -0.69, "neighbours_A": {"Ti": [2.44, 2.45, 2.45], "Al": [2.72]}, "next_atom_beyond_those_A": 3.03, "Voronoi_volume_A3": 17.1, "from_the_nearest_Al_site_A": 0.4}, "over_the_lowest_form_eV": {"r²SCAN": 0.0}}], "lowest_form_over_the_lowest_state_of_S_here_eV": {"r²SCAN": 0.0, "PBEsol": 0.0, "RPBE": 0.0}}, {"defect": "S in place of Al, with one Al vacancy", "searched": {"PET-MAD": {"starts": 216, "forms": 208, "paths": 542}, "r²SCAN": {"forms": 20, "paths": 19, "further_tops_looked_at": 25}}, "forms": [{"form": "A", "S": {"height_A": -0.69, "neighbours_A": {"Ti": [2.45, 2.46, 2.46]}, "next_atom_beyond_those_A": 3.0, "Voronoi_volume_A3": 20.3, "from_the_nearest_Al_site_A": 0.4}, "emptiest_Al_site_before_it_was_emptied": {"height_A": -3.63, "neighbours_A": {"Al": [2.62, 2.75, 2.75, 2.8, 2.81, 2.81, 2.82, 2.82, 2.84, 2.85]}, "next_atom_beyond_those_A": 3.47, "Voronoi_volume_A3": 16.5}, "nearest_atom_to_that_site_now_A": 2.6, "S_to_that_A": 2.98, "over_the_lowest_form_eV": {"r²SCAN": 0.0}}, {"form": "B", "S": {"height_A": -3.32, "neighbours_A": {"Al": [2.28, 2.3]}, "next_atom_beyond_those_A": 2.61, "Voronoi_volume_A3": 19.3, "from_the_nearest_Al_site_A": 1.0}, "emptiest_Al_site_before_it_was_emptied": {"height_A": -3.52, "neighbours_A": {"Al": [2.73, 2.76, 2.77, 2.81, 2.81, 2.85, 2.85, 2.85, 2.86, 2.87, 2.88]}, "next_atom_beyond_those_A": 3.5, "Voronoi_volume_A3": 16.5}, "nearest_atom_to_that_site_now_A": 2.27, "S_to_that_A": 2.27, "over_the_lowest_form_eV": {"r²SCAN": 0.3}}, {"form": "C", "S": {"height_A": -3.35, "neighbours_A": {"Al": [2.29, 2.3, 2.52, 2.76]}, "next_atom_beyond_those_A": 3.14, "Voronoi_volume_A3": 19.1, "from_the_nearest_Al_site_A": 0.96}, "emptiest_Al_site_before_it_was_emptied": {"height_A": -3.63, "neighbours_A": {"Al": [2.62, 2.75, 2.75, 2.8, 2.81, 2.81, 2.82, 2.82, 2.84, 2.85]}, "next_atom_beyond_those_A": 3.47, "Voronoi_volume_A3": 16.5}, "nearest_atom_to_that_site_now_A": 2.54, "S_to_that_A": 2.59, "over_the_lowest_form_eV": {"r²SCAN": 0.61}}, {"form": "D", "S": {"height_A": -3.32, "neighbours_A": {"Al": [2.31, 2.34, 2.4]}, "next_atom_beyond_those_A": 2.74, "Voronoi_volume_A3": 17.1, "from_the_nearest_Al_site_A": 0.98}, "emptiest_Al_site_before_it_was_emptied": {"height_A": -3.52, "neighbours_A": {"Al": [2.73, 2.76, 2.77, 2.81, 2.81, 2.85, 2.85, 2.85, 2.86, 2.87, 2.88]}, "next_atom_beyond_those_A": 3.5, "Voronoi_volume_A3": 16.5}, "nearest_atom_to_that_site_now_A": 2.48, "S_to_that_A": 4.31, "over_the_lowest_form_eV": {"r²SCAN": 0.71}}, {"form": "E", "S": {"height_A": -3.33, "neighbours_A": {"Al": [2.31, 2.31, 2.35]}, "next_atom_beyond_those_A": 2.74, "Voronoi_volume_A3": 17.2, "from_the_nearest_Al_site_A": 1.04}, "emptiest_Al_site_before_it_was_emptied": {"height_A": -3.52, "neighbours_A": {"Al": [2.73, 2.76, 2.77, 2.81, 2.81, 2.85, 2.85, 2.85, 2.86, 2.87, 2.88]}, "next_atom_beyond_those_A": 3.5, "Voronoi_volume_A3": 16.5}, "nearest_atom_to_that_site_now_A": 2.42, "S_to_that_A": 4.32, "over_the_lowest_form_eV": {"r²SCAN": 0.74}}], "main_hops": [{"hop": 1, "between_forms": ["B", "E"], "atoms_that_move_A": [["S", 2.53], ["Al", 2.42]], "S_at_the_top": {"height_A": -3.21, "neighbours_A": {"Al": [2.43, 2.47, 2.48, 2.66, 2.88, 2.92, 2.93]}, "next_atom_beyond_those_A": 3.08, "Voronoi_volume_A3": 16.8}, "top_over_its_two_ends_eV": {"r²SCAN": [0.71, 0.27]}, "top_over_the_lowest_form_eV": {"r²SCAN": 1.01}}, {"hop": 2, "between_forms": ["one that isn't listed", "one that isn't listed"], "atoms_that_move_A": [["Al", 2.68], ["S", 1.42]], "S_at_the_top": {"height_A": -3.31, "neighbours_A": {"Al": [2.3, 2.36, 2.4, 2.58, 2.83]}, "next_atom_beyond_those_A": 3.11, "Voronoi_volume_A3": 16.7}, "top_over_the_lowest_form_eV": {"r²SCAN": 1.07}}, {"hop": 3, "between_forms": ["one that isn't listed", "one that isn't listed"], "atoms_that_move_A": [["Al", 2.4]], "Al_at_the_top": {"height_A": -3.42, "neighbours_A": {"Al": [2.62, 2.63, 2.66, 2.66, 2.86, 3.06, 3.11]}, "next_atom_beyond_those_A": 3.35, "Voronoi_volume_A3": 20.4}, "top_over_the_lowest_form_eV": {"r²SCAN": 1.07}}, {"hop": 4, "between_forms": ["C", "D"], "atoms_that_move_A": [["Al", 2.93]], "Al_at_the_top": {"height_A": -3.29, "neighbours_A": {"Al": [2.59, 2.62, 2.69, 2.7, 2.76, 2.84]}, "next_atom_beyond_those_A": 3.19, "Voronoi_volume_A3": 20.0}, "top_over_its_two_ends_eV": {"r²SCAN": [0.47, 0.37]}, "top_over_the_lowest_form_eV": {"r²SCAN": 1.08}}], "lowest_route_along_[-101]": {"hops_in_a_repeat": 19, "repeat_A": {"[-101]": 7.06, "[1-21]": 7.34}, "highest_hop": 4, "migration_barrier_eV": {"r²SCAN": 1.08, "PBEsol": 0.87, "RPBE": 0.84}}, "lowest_route_along_[1-21]": {"hops_in_a_repeat": 19, "repeat_A": {"[-101]": 7.06, "[1-21]": 7.34}, "highest_hop": 4, "migration_barrier_eV": {"r²SCAN": 1.08, "PBEsol": 0.87, "RPBE": 0.84}}}, {"defect": "S as an interstitial, or on a site beside an interstitial Al atom", "searched": {"PET-MAD": {"starts": 206, "forms": 63, "paths": 539}, "r²SCAN": {"forms": 11, "paths": 5, "further_tops_looked_at": 19}}, "forms": [{"form": "A", "S": {"height_A": -1.67, "neighbours_A": {"Al": [2.28, 2.31, 2.33, 2.42, 2.63, 2.95], "Ti": [2.67]}, "next_atom_beyond_those_A": 3.31, "Voronoi_volume_A3": 14.0, "from_the_nearest_Al_site_A": 1.75}, "over_the_lowest_form_eV": {"r²SCAN": 0.0}}, {"form": "B", "S": {"height_A": -0.7, "neighbours_A": {"Al": [2.31, 2.31, 2.31], "Ti": [2.46, 2.47, 2.47]}, "next_atom_beyond_those_A": 3.02, "Voronoi_volume_A3": 14.0, "from_the_nearest_Al_site_A": 1.74}, "over_the_lowest_form_eV": {"r²SCAN": 0.04}}, {"form": "C", "S": {"height_A": -1.65, "neighbours_A": {"Al": [2.27, 2.28, 2.31, 2.39, 2.76], "Ti": [2.65]}, "next_atom_beyond_those_A": 3.18, "Voronoi_volume_A3": 14.2, "from_the_nearest_Al_site_A": 1.73}, "over_the_lowest_form_eV": {"r²SCAN": 0.06}}, {"form": "D", "S": {"height_A": -0.73, "neighbours_A": {"Al": [2.28, 2.28, 2.28], "Ti": [2.48, 2.48, 2.49]}, "next_atom_beyond_those_A": 2.93, "Voronoi_volume_A3": 13.5, "from_the_nearest_Al_site_A": 1.69}, "over_the_lowest_form_eV": {"r²SCAN": 0.42}}], "main_hops": [{"hop": 1, "between_forms": ["D", "A"], "atoms_that_move_A": [["S", 1.97], ["Al", 0.9]], "S_at_the_top": {"height_A": -1.18, "neighbours_A": {"Al": [2.29, 2.32, 2.56, 2.67, 2.78], "Ti": [2.41]}, "next_atom_beyond_those_A": 3.05, "Voronoi_volume_A3": 14.8}, "top_over_its_two_ends_eV": {"r²SCAN": [0.44, 0.85]}, "top_over_the_lowest_form_eV": {"r²SCAN": 0.85}}], "lowest_route_along_[-101]": {"hops_in_a_repeat": 10, "repeat_A": {"[-101]": 7.06, "[1-21]": 7.34}, "highest_hop": 1, "migration_barrier_eV": {"r²SCAN": 0.85, "PBEsol": 0.82, "RPBE": 0.8}}, "lowest_route_along_[1-21]": {"hops_in_a_repeat": 10, "repeat_A": {"[-101]": 7.06, "[1-21]": 7.34}, "highest_hop": 1, "migration_barrier_eV": {"r²SCAN": 0.85, "PBEsol": 0.82, "RPBE": 0.8}}}], "result": {"in the perfect crystal": {"carried_in_r²SCAN_by": "S in place of Al, with one Al vacancy", "activation_energy_eV": {"r²SCAN": 0.9, "PBEsol": 0.93, "RPBE": 0.76}}, "along [-101]": {"carried_in_r²SCAN_by": "S in place of Al, with one Al vacancy", "activation_energy_eV": {"r²SCAN": 1.55, "PBEsol": 1.48, "RPBE": 1.25}}, "along [1-21]": {"carried_in_r²SCAN_by": "S in place of Al, with one Al vacancy", "activation_energy_eV": {"r²SCAN": 1.55, "PBEsol": 1.48, "RPBE": 1.25}}, "segregation_energy_eV_negative_if_bound": {"r²SCAN": -1.58, "PBEsol": -1.27, "RPBE": -1.18}, "easiest_top_over_the_lowest_state_in_the_perfect_crystal_eV": {"r²SCAN": -0.03, "PBEsol": 0.22, "RPBE": 0.08}, "easiest_direction_less_the_perfect_crystal_eV": {"r²SCAN": 0.65, "PBEsol": 0.55, "RPBE": 0.5}, "agreement": "The methods agree on the sign. In r²SCAN, PBEsol and RPBE the activation energy is higher along the interface. They span 0.15 eV, or 23% of the largest.", "with_the_segregation_energy_counted": {"about": "That difference plus the segregation energy is the change in the activation energy of the flux of S, while it's dilute and in equilibrium with the perfect crystal. A strongly bound one soon fills its sites, and then gains less.", "easiest_direction_less_the_perfect_crystal_eV": {"r²SCAN": -0.94, "PBEsol": -0.72, "RPBE": -0.68}, "agreement": "The methods agree on the sign. In r²SCAN, PBEsol and RPBE that flux has a lower activation energy along the interface. They span 0.26 eV, or 28% of the largest."}, "log10_rates": {"about": "The common logarithm of (kT/h) exp(−E/kT), per second, with that activation energy as E. The prefactor is assumed, and entropies and correlation are left out, so it may be off by a few powers of ten.", "at_100_C": {"easiest direction": {"r²SCAN": -8.0, "PBEsol": -7.1, "RPBE": -4.0, "spread": 4.0}, "perfect crystal": {"r²SCAN": 0.7, "PBEsol": 0.3, "RPBE": 2.6, "spread": 2.3}}, "at_400_C": {"easiest direction": {"r²SCAN": 1.5, "PBEsol": 2.1, "RPBE": 3.8, "spread": 2.3}, "perfect crystal": {"r²SCAN": 6.4, "PBEsol": 6.2, "RPBE": 7.5, "spread": 1.3}}}}, "structures": {"of": "S in place of Al, with one Al vacancy, at the interface, relaxed in r²SCAN", "cell_A": [[9.8873, 2.4465, 0.0], [-7.0623, 7.3394, 0.0], [0.0, 0.0, 23.5013]], "interface_at_z_A": 11.75, "symbols": "N N N N N N N N N N N N Ti Ti Ti Ti Ti Ti Ti Ti Ti Ti Ti Ti Al Al Al Al Al Al Al Al Al Al Al Al Al Ti Ti Ti Ti Ti Ti Ti Ti Ti Ti Ti Ti N N N N N N N N N N N N Ti Ti Ti Ti Ti Ti Ti Ti Ti Ti Ti Ti N N N N N N N N N N N N Ti Ti Ti Ti Ti Ti Ti Ti Ti Ti Ti Ti Al Al Al Al Al Al Al Al Al Al Al Al Al Al Al Al Al Al Al Al Al Al Al Al Al Al Al Al Al Al Al Al Al Al Al Al Al Al Al Al Al Al Al Al Al Al Al Al Al Al Al Al Al Al Al Al Al Al Al Al Al Al S", "lowest_form_A": [[-0.23, 4.52, 18.96], [-3.74, 8.15, 19.0], [2.59, 3.69, 19.0], [1.87, 6.55, 19.01], [-0.93, 7.37, 18.99], [5.45, 2.89, 19.0], [4.73, 5.71, 18.99], [8.29, 2.08, 19.01], [-2.31, 2.47, 18.96], [-3.04, 5.29, 18.96], [-5.85, 6.09, 19.01], [0.51, 1.65, 18.99], [-0.65, 2.91, 20.14], [-4.19, 6.48, 20.17], [2.17, 2.04, 20.16], [1.37, 4.91, 20.17], [-1.44, 5.74, 20.14], [4.96, 1.28, 20.16], [4.23, 4.07, 20.16], [0.68, 7.84, 20.14], [7.12, 3.33, 20.17], [-3.5, 3.64, 20.14], [3.51, 6.87, 20.14], [-6.95, 7.36, 20.14], [5.38, 4.9, 22.44], [3.92, 7.62, 22.59], [9.14, 2.45, 22.59], [-1.91, 2.46, 22.46], [-3.24, 4.95, 22.46], [-4.95, 7.61, 22.44], [0.88, 2.62, 22.44], [-0.42, 4.86, 22.46], [-1.95, 7.2, 22.44], [3.79, 2.46, 22.42], [2.73, 5.01, 22.44], [1.13, 7.11, 22.59], [6.52, 2.1, 22.44], [-4.2, 6.55, 12.85], [-0.67, 2.88, 12.86], [-1.39, 5.74, 12.85], [4.98, 1.25, 12.84], [2.16, 2.06, 12.85], [1.45, 4.94, 12.85], [0.76, 7.76, 12.86], [4.28, 4.08, 12.85], [3.54, 6.95, 12.86], [0.05, 0.04, 12.87], [7.1, 3.29, 12.86], [-3.5, 3.69, 12.86], [-2.55, 6.96, 14.02], [0.98, 3.28, 14.01], [0.27, 6.14, 14.02], [6.62, 1.66, 14.02], [3.8, 2.47, 14.03], [3.09, 5.32, 14.02], [2.39, 8.18, 14.02], [5.92, 4.51, 14.02], [-4.67, 4.92, 14.02], [1.69, 0.43, 14.03], [-1.14, 1.25, 14.02], [-1.85, 4.1, 14.02], [-3.03, 5.32, 15.24], [0.5, 1.65, 15.24], [-0.2, 4.51, 15.23], [-0.91, 7.36, 15.23], [3.33, 0.84, 15.24], [2.62, 3.69, 15.24], [1.91, 6.55, 15.25], [5.44, 2.88, 15.24], [4.74, 5.72, 15.24], [-5.86, 6.13, 15.24], [8.28, 2.06, 15.24], [-2.32, 2.47, 15.24], [-1.39, 5.73, 16.5], [2.15, 2.06, 16.51], [1.44, 4.92, 16.5], [0.73, 7.77, 16.51], [4.97, 1.25, 16.51], [4.26, 4.1, 16.51], [3.55, 6.95, 16.51], [7.09, 3.28, 16.5], [-3.51, 3.69, 16.5], [-4.21, 6.54, 16.5], [0.03, 0.02, 16.51], [-0.67, 2.88, 16.5], [-1.86, 4.09, 17.76], [-5.38, 7.75, 17.77], [0.97, 3.28, 17.77], [0.26, 6.14, 17.78], [-2.56, 6.95, 17.77], [3.79, 2.46, 17.77], [3.07, 5.32, 17.78], [6.62, 1.66, 17.77], [5.9, 4.5, 17.77], [-4.69, 4.9, 17.78], [2.38, 8.17, 17.78], [-1.14, 1.24, 17.78], [6.55, 4.06, 1.28], [5.16, 6.55, 1.31], [-6.17, 6.58, 1.36], [-0.51, 1.64, 1.31], [-1.91, 4.1, 1.3], [-3.34, 6.56, 1.28], [2.32, 1.67, 1.3], [0.95, 4.1, 1.29], [-0.48, 6.53, 1.3], [5.14, 1.63, 1.29], [3.76, 4.08, 1.3], [2.38, 6.52, 1.36], [0.89, 8.94, 1.35], [-4.77, 5.73, 3.62], [0.88, 0.85, 3.63], [-0.52, 3.28, 3.59], [-1.94, 5.74, 3.59], [-3.35, 8.19, 3.61], [2.3, 3.3, 3.64], [0.88, 5.72, 3.63], [-0.54, 8.17, 3.64], [5.11, 3.28, 3.61], [3.72, 5.72, 3.64], [2.29, 8.18, 3.64], [7.92, 3.28, 3.6], [6.53, 5.73, 3.59], [-3.38, 4.92, 5.91], [-4.8, 7.37, 5.93], [0.86, 2.48, 5.93], [-0.56, 4.9, 5.91], [-1.98, 7.37, 5.93], [3.67, 2.48, 5.96], [2.27, 4.94, 6.0], [0.86, 7.34, 5.96], [6.48, 2.48, 5.93], [5.1, 4.92, 5.95], [3.66, 7.36, 5.96], [9.3, 2.49, 5.91], [-1.98, 2.48, 5.91], [-2.03, 4.09, 8.25], [-3.4, 6.57, 8.24], [2.21, 1.64, 8.27], [0.9, 4.08, 8.25], [-0.57, 6.46, 8.18], [5.01, 1.64, 8.27], [3.71, 4.17, 8.26], [0.74, 8.9, 8.18], [6.47, 4.09, 8.25], [5.02, 6.67, 8.23], [-6.32, 6.58, 8.15], [-0.65, 1.67, 8.23], [-0.32, 4.52, 10.59], [-3.68, 8.14, 10.62], [2.57, 3.62, 10.61], [-0.92, 7.44, 10.61], [5.5, 2.92, 10.62], [4.8, 5.64, 10.63], [-5.77, 6.12, 10.65], [8.36, 2.22, 10.63], [-2.29, 2.5, 10.62], [-3.03, 5.27, 10.62], [0.54, 1.65, 10.64], [1.93, 6.56, 11.06]], "top_of_the_easiest_route_A": [[-0.23, 4.52, 18.96], [-3.74, 8.15, 19.0], [2.59, 3.69, 19.0], [1.87, 6.55, 19.01], [-0.93, 7.37, 18.99], [5.45, 2.89, 19.0], [4.73, 5.71, 18.99], [8.29, 2.08, 19.01], [-2.31, 2.47, 18.96], [-3.04, 5.29, 18.96], [-5.85, 6.09, 19.01], [0.51, 1.65, 18.99], [-0.65, 2.91, 20.14], [-4.19, 6.48, 20.17], [2.17, 2.04, 20.16], [1.37, 4.91, 20.17], [-1.44, 5.74, 20.14], [4.96, 1.28, 20.16], [4.23, 4.07, 20.16], [0.68, 7.84, 20.14], [7.12, 3.33, 20.17], [-3.5, 3.64, 20.14], [3.51, 6.87, 20.14], [-6.95, 7.36, 20.14], [5.38, 4.9, 22.44], [3.92, 7.62, 22.59], [9.14, 2.45, 22.59], [-1.91, 2.46, 22.46], [-3.24, 4.95, 22.46], [-4.95, 7.61, 22.44], [0.88, 2.62, 22.44], [-0.42, 4.86, 22.46], [-1.95, 7.2, 22.44], [3.79, 2.46, 22.42], [2.73, 5.01, 22.44], [1.13, 7.11, 22.59], [6.52, 2.1, 22.44], [-4.21, 6.53, 12.86], [-0.68, 2.85, 12.85], [-1.38, 5.71, 12.85], [4.98, 1.24, 12.85], [2.15, 2.04, 12.86], [1.44, 4.89, 12.87], [0.74, 7.75, 12.85], [4.26, 4.08, 12.86], [3.55, 6.93, 12.86], [0.03, -0.0, 12.86], [7.1, 3.27, 12.87], [-3.51, 3.67, 12.86], [-2.56, 6.94, 14.02], [0.97, 3.26, 14.03], [0.26, 6.12, 14.02], [6.62, 1.64, 14.02], [3.79, 2.45, 14.03], [3.08, 5.3, 14.03], [2.38, 8.16, 14.03], [5.91, 4.49, 14.02], [-4.68, 4.9, 14.02], [1.68, 0.41, 14.03], [-1.14, 1.22, 14.02], [-1.86, 4.08, 14.02], [-3.04, 5.31, 15.24], [0.5, 1.64, 15.24], [-0.21, 4.49, 15.24], [-0.92, 7.35, 15.24], [3.32, 0.82, 15.24], [2.62, 3.68, 15.24], [1.91, 6.53, 15.24], [5.44, 2.86, 15.24], [4.73, 5.71, 15.24], [-5.86, 6.12, 15.24], [8.27, 2.04, 15.24], [-2.33, 2.45, 15.24], [-1.39, 5.72, 16.5], [2.15, 2.04, 16.51], [1.43, 4.9, 16.5], [0.73, 7.76, 16.51], [4.97, 1.24, 16.51], [4.26, 4.09, 16.51], [3.55, 6.94, 16.51], [7.09, 3.28, 16.5], [-3.51, 3.68, 16.5], [-4.21, 6.53, 16.5], [0.03, 0.01, 16.51], [-0.68, 2.86, 16.5], [-1.86, 4.09, 17.76], [-5.38, 7.75, 17.78], [0.97, 3.27, 17.77], [0.26, 6.14, 17.78], [-2.56, 6.95, 17.77], [3.79, 2.46, 17.78], [3.07, 5.31, 17.78], [6.62, 1.66, 17.78], [5.9, 4.5, 17.77], [-4.69, 4.9, 17.78], [2.38, 8.17, 17.78], [-1.14, 1.23, 17.78], [6.59, 4.14, 1.3], [5.2, 6.62, 1.32], [-6.13, 6.65, 1.36], [-0.49, 1.7, 1.3], [-1.87, 4.15, 1.29], [-3.31, 6.64, 1.27], [2.34, 1.74, 1.29], [0.98, 4.16, 1.27], [-0.46, 6.59, 1.29], [5.16, 1.72, 1.29], [3.8, 4.17, 1.3], [2.41, 6.61, 1.38], [0.9, 9.02, 1.35], [-4.7, 5.85, 3.63], [0.92, 0.95, 3.65], [-0.48, 3.39, 3.6], [-1.9, 5.83, 3.56], [-3.33, 8.3, 3.6], [2.35, 3.4, 3.59], [0.94, 5.83, 3.6], [-0.51, 8.29, 3.58], [5.16, 3.39, 3.63], [3.79, 5.83, 3.66], [2.34, 8.29, 3.65], [7.98, 3.4, 3.62], [6.59, 5.84, 3.62], [-3.32, 5.07, 5.97], [-4.74, 7.54, 5.98], [0.95, 2.64, 5.92], [-0.49, 5.05, 5.88], [-1.94, 7.49, 5.82], [3.73, 2.62, 5.94], [2.33, 5.09, 5.94], [0.88, 7.52, 5.87], [6.53, 2.6, 5.93], [5.19, 5.07, 6.0], [3.74, 7.56, 5.93], [9.32, 2.65, 5.97], [-1.94, 2.61, 5.97], [-1.86, 4.37, 8.28], [-3.56, 6.74, 8.34], [2.29, 1.91, 8.32], [1.0, 4.44, 8.26], [5.0, 1.91, 8.2], [3.8, 4.41, 8.29], [2.25, 6.88, 8.1], [7.28, 3.18, 8.46], [5.08, 6.82, 8.24], [-6.4, 6.88, 8.25], [-0.41, 2.08, 8.21], [-0.26, 4.45, 10.65], [-3.7, 8.19, 10.66], [2.56, 3.66, 10.64], [1.88, 6.48, 10.66], [-0.9, 7.36, 10.7], [5.47, 2.91, 10.64], [4.72, 5.69, 10.65], [-5.8, 6.02, 10.65], [8.36, 1.96, 10.6], [-2.3, 2.46, 10.59], [-3.03, 5.22, 10.64], [0.55, 1.54, 10.65], [-1.13, 7.13, 8.41]]}, "notes_on_the_results": {"doubts": ["For S in place of Al, with one Al vacancy, at the interface: in this narrow cell it can travel through its periodic image, by a closed row of displaced atoms or by leaving a part of itself behind, which is no lone defect's route. Such forms, and the hops whose proposed paths do so, were set aside. "]}, "run_times": ["search for forms and paths on the learned potential PET-MAD, 46 runs (107 to 162 atoms): 1 to 4,724 s each on 8 vCPUs (AMD EPYC 9755).", "search for forms and paths on the learned potential PET-MAD, 3 runs (160 to 162 atoms): 2,416 to 8,433 s each on 16 vCPUs (AMD EPYC 9755, Intel Xeon 6975P-C).", "force constants on the learned potential PET-MAD, from which DFT's optimiser starts, 21 runs (160 to 162 atoms): 59 to 548 s each on 8 vCPUs (AMD EPYC 9755).", "r²SCAN relaxations of forms, paths and saddles in the DFT code, 34 runs (160 to 162 atoms): 11 to 136 s each on one H100.", "r²SCAN single point, with a search for lower electronic states, in the DFT code, 21 runs (107 to 162 atoms): 15 to 46 s each on one H100.", "PBEsol stresses of the perfect crystal, for its lattice, in the DFT code (1 atoms): 4 s on 16 vCPUs (AMD EPYC).", "PBEsol single point, with a search for lower electronic states, in the DFT code, 12 runs (107 to 162 atoms): 13 to 22 s each on one H100.", "RPBE stresses of the perfect crystal, for its lattice, in the DFT code (1 atoms): 4 s on 16 vCPUs (AMD EPYC).", "RPBE single point, with a search for lower electronic states, in the DFT code, 12 runs (107 to 162 atoms): 13 to 39 s each on one H100.", "r²SCAN single point, with a search for lower electronic states, in the DFT code (161 atoms): 33 s on one H200.", "PBEsol single point, with a search for lower electronic states, in the DFT code (161 atoms): 21 s on one H200.", "RPBE single point, with a search for lower electronic states, in the DFT code (161 atoms): 19 s on one H200.", "r²SCAN relaxations of forms, paths and saddles in the DFT code, 20 runs (107 to 109 atoms): 54 to 1,016 s each on 8 vCPUs (AMD EPYC 9755).", "r²SCAN single point, with a search for lower electronic states, in the DFT code (108 atoms): 138 s on 8 vCPUs (AMD EPYC).", "PBEsol single point, with a search for lower electronic states, in the DFT code (108 atoms): 62 s on 8 vCPUs (AMD EPYC).", "RPBE single point, with a search for lower electronic states, in the DFT code (108 atoms): 65 s on 8 vCPUs (AMD EPYC)."]}